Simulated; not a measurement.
{"formula": "LaPd3Se4", "space_group": "Pm-3n", "property": "plasma frequency and Fermi velocity", "method": {"name": "r²SCAN", "program": "The DFT code and BoltzTraP2 26.3.1", "known_error": "In our tests on 28 metals, its plasma frequencies missed the measured ones by 13% in the median and were mostly too high, most of all in the magnets Fe and FeSn, at 1.7 and 2.6 times the measured."}, "notes": ["BoltzTraP2 interpolated the bands from 40 irreducible k-points. The sums over the Fermi surface are at 300 K, without spin–orbit coupling. The plasma frequency is Drude's, unscreened. All electrons are taken to have one mean free path λ, which isn't calculated. Correlations that make electrons heavier are left out."], "structure": {"cell": {"a": 7.079}, "sites": [["La", "2a", 0, 0, 0], ["Pd", "6c", 0.25, 0, 0.5], ["Se", "8e", 0.25, 0.25, 0.25]], "relaxed_in": "r²SCAN", "starting_structure": "a calculated one, made by putting other elements into a structure from the Materials Project or the Crystallography Open Database and relaxing it with the learned potential PET-OMat"}, "values": {"plasma_frequency_eV": 2.38, "rms_fermi_velocity_1e5_m_per_s": 3.26, "resistivity_times_mean_free_path_1e-16_ohm_m2": 32.3}, "ground_state": {"method": "r²SCAN", "program": "dft", "energy_above_hull_meV_per_atom": 0, "magnetic_order": "none"}, "notes_on_the_results": {"notes": ["On their own k-mesh, these sums have 0.45 states per eV and atom at the Fermi level."]}, "run_times": {"this_property": ["r²SCAN single point with band energies (16 atoms, 128 k-points, bands at 19 k-points): 38 s on 4 vCPUs (Intel Xeon).", "r²SCAN single point with band energies, 2 runs (16 atoms, 128 k-points): 6 s (bands at 40 k-points) and 1.8 min (bands at 320 k-points) on 16 vCPUs.", "BoltzTraP2, band interpolation and Boltzmann transport, 2 runs (16 atoms, 6 bands): 4 s (19 irreducible k-points) and 4 s (40 irreducible k-points) on 4 vCPUs (AMD EPYC).", "Together these used 34 vCPU-minutes."]}}